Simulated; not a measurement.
{"formula": "C6H6N2O3", "space_group": "P-1", "property": "relaxed structure and formation energy", "method": {"name": "r²SCAN+rVV10", "program": "dft", "known_error": "On molecular and organic crystals with hydrogen in our tests, none with a Hubbard U, it put 14 formation energies 0.1 eV per atom below their measured enthalpies, and made volumes 5% too small, on average. Its competing phases and elements may have used any of our builds. Put on one zero, their energies agreed within 0.13 meV per atom in nine of ten, but about one magnetic run in fifty ended in another state."}, "notes": ["The hull is built from a list of measured and predicted phases of these elements, in the same method. Most of those were relaxed by a learned potential and then loosely by DFT, which in a few left the potential's cell as it was.", "The formation energy leaves out zero-point energy, which matters with so much hydrogen, and in our tests those of compounds rich in N–H bonds lay 0.06 to 0.19 eV per atom below their measured enthalpies.", "The cohesive energy is relative to free atoms, and not to free molecules.", "An organic compound can lie far above the hull and still keep, since its bonds change only over high barriers.", "The groups are judged by their atoms' distances, and leave out bonds to metals.", "A label such as C1 counts that element's sites, in the structure's order.", "The formation energy is relative to graphite, H₂ molecules, O₂ molecules and N₂ molecules.", "Our list of phases has no other structure of this formula, so none was compared.", "In a crystal of molecules, the gap in r²SCAN+rVV10 was typically 35 to 45% narrower than by G₀W₀ in our tests."], "values": {"formation_energy_eV_per_atom": -0.405, "energy_above_hull_meV_per_atom": 199, "cohesive_energy_eV_per_atom": 5.02, "band_gap_eV": 3.47, "gap_is_direct": false, "least_direct_gap_eV": 3.53, "density_g_per_cm3": 1.61, "volume_Å3_per_atom": 9.33, "magnetic_order": "none", "covalent_groups_of_non_metals_per_formula_unit": {"C6H6N2O3": 1}, "dimensions_of_bonding": 0, "is_polar": false, "nearest_neighbours_Å": {"H–N": 1.03, "C–H": 1.08, "C–O": 1.21, "C–C": 1.33, "C–N": 1.37}, "neighbours": {"C1": "1 O at 1.21 Å and 2 N at 1.37 and 1.42 Å", "C2 and C6": "1 O at 1.21 to 1.22 Å, 1 N at 1.38 to 1.39 Å and 1 C at 1.49 Å", "C3": "3 H at 1.09 Å and 1 C at 1.49 Å", "C4": "2 C at 1.33 and 1.49 Å and 1 N at 1.42 Å", "C5": "2 H at 1.08 Å (119° apart) and 1 C at 1.33 Å", "H1": "1 N at 1.03 Å, facing 1 O at 1.73 Å (N–H···O 162°)", "H2, H3, H4, H5 and H6": "1 C at 1.08 to 1.09 Å", "O1, O2 and O3": "1 C at 1.21 to 1.22 Å", "N1": "1 H at 1.03 Å and 2 C at 1.37 and 1.38 Å (C–N–C 113°)", "N2": "3 C (1 at 1.39 and 2 at 1.42 Å)"}, "lowest_mixture_of_other_formulas": [{"formula": "NH4HCO3", "space_group": "Pccn", "share_of_atoms": 0.441, "formation_energy_eV_per_atom": -0.965, "structure_is_from": "the Materials Project"}, {"formula": "C", "share_of_atoms": 0.287}, {"formula": "NH4CH2O2N", "space_group": "Ibam", "share_of_atoms": 0.243, "formation_energy_eV_per_atom": -0.731, "structure_is_from": "the Materials Project"}, {"formula": "N2", "space_group": "P4_2/mnm", "share_of_atoms": 0.029, "formation_energy_eV_per_atom": -0.047, "structure_is_from": "the Materials Project"}], "energy_above_that_mixture_meV_per_atom": 199}, "measured": ["Measured at 150 K: a = 7.223 Å, b = 7.509 Å, c = 7.889 Å, α = 107.76°, β = 103.32° and γ = 115.07° (Pham et al., Journal of Organic Chemistry, 2005; COD 4020447). The relaxed volume is 5.5% smaller. In the measured cell, the relaxed fractional coordinates put every atom but H within 0.07 Å of its measured place, and every H within 0.19 Å. A measured place of H is often rough, above all where it was found with X-rays, which hardly see H and put it too near the atom that it is bonded to.", "Measured: volume 9.87 Å³/atom (150 K, diffraction)."], "structure": {"cell": {"a": 7.169, "b": 7.257, "c": 7.723, "alpha": 106.17, "beta": 103.65, "gamma": 115.61}, "sites": [["C", "2i", 0.0653, 0.1347, 0.3718], ["C", "2i", 0.2015, 0.4214, 0.6767], ["C", "2i", 0.3024, 0.9493, 0.1882], ["C", "2i", 0.3899, 0.3898, 0.6623], ["C", "2i", 0.4034, 0.4876, 0.1913], ["C", "2i", 0.42, 0.1393, 0.3893], ["H", "2i", 0.1408, 0.7592, 0.5356], ["H", "2i", 0.1609, 0.7981, 0.1778], ["H", "2i", 0.2302, 0.9938, 0.0775], ["H", "2i", 0.2646, 0.5076, 0.1985], ["H", "2i", 0.3771, 0.361, 0.058], ["H", "2i", 0.4255, 0.9129, 0.1555], ["O", "2i", 0.0659, 0.0179, 0.7912], ["O", "2i", 0.2037, 0.5547, 0.8141], ["O", "2i", 0.3757, 0.7607, 0.5113], ["N", "2i", 0.0182, 0.2649, 0.4981], ["N", "2i", 0.2968, 0.2115, 0.4717]], "relaxed_in": "r²SCAN+rVV10", "before_relaxation": {"source": "a measured one from the Crystallography Open Database", "space_group": "P-1", "cell": {"a": 7.223, "b": 7.509, "c": 7.889, "alpha": 107.76, "beta": 103.32, "gamma": 115.07}, "sites": [["C", "2i", 0.0652, 0.1306, 0.3696], ["C", "2i", 0.2031, 0.4177, 0.672], ["C", "2i", 0.2993, 0.947, 0.1833], ["C", "2i", 0.3906, 0.3873, 0.6564], ["C", "2i", 0.4034, 0.4904, 0.1997], ["C", "2i", 0.4178, 0.1355, 0.384], ["H", "2i", 0.114, 0.759, 0.527], ["H", "2i", 0.174, 0.814, 0.176], ["H", "2i", 0.233, 0.984, 0.091], ["H", "2i", 0.279, 0.51, 0.2063], ["H", "2i", 0.378, 0.376, 0.079], ["H", "2i", 0.411, 0.913, 0.153], ["O", "2i", 0.0667, 0.0213, 0.7908], ["O", "2i", 0.2067, 0.5508, 0.8087], ["O", "2i", 0.3801, 0.7677, 0.5178], ["N", "2i", 0.0195, 0.2604, 0.4964], ["N", "2i", 0.2957, 0.2084, 0.4667]]}}, "notes_on_the_results": {"notes": ["DFT reaches this structure both by itself and after a learned potential has taken the relaxation's first steps. No distortion of lower symmetry was looked for, except any that an order of spins or orbitals brings, so the crystal may be unstable against one.", "Its volume ends 5% smaller than in the measured structure from which it began. The calculation leaves out thermal and zero-point expansion.", "The strongest bonds, judged by their lengths, form separate C₆H₆O₃N₂ groups, and the shortest contact between those is H–O at 1.73 Å. Between atoms other than H it is O–N at 2.73 Å.", "The relaxed crystal is itself among the listed phases, and the Materials Project or the COD lists a sample in its space group.", "No moments survive from a start with parallel spins.", "The band gap is indirect, from a point near k = (0.37, 0.07, −0.24) to a point near k = (0.19, −0.32, 0.02). The least direct gap lies at a point near k = (0, 0.22, −0.06). Here k is in the reciprocal axes of the conventional cell."]}, "run_times": {"relaxation_and_ground_state": ["The learned potential PET-MAD, first guess at the structure, which DFT may not use (34 atoms): 30 s on 4 vCPUs (AMD EPYC).", "r²SCAN+rVV10 single point, 2 runs (34 atoms, 36 k-points, spin-polarised): 8 to 11 s each on 16 vCPUs (AMD EPYC).", "r²SCAN+rVV10 relaxation, 5 runs (34 atoms): from 8 s (36 k-points, 2 steps) to 30 s (36 k-points, 15 steps) on 16 vCPUs (AMD EPYC), summing to 90 s.", "r²SCAN+rVV10 single point with band energies, 3 runs (34 atoms, 36 k-points): from 9 s (bands at 15 k-points) to 12 s (bands at 61 k-points) on 16 vCPUs (AMD EPYC), summing to 31 s.", "Together these used 39 vCPU-minutes."]}}